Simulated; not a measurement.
{"formula": "MnFe2I8", "space_group": "C2/m", "property": "orbital make-up of the electronic states", "method": {"name": "r²SCAN+U+rVV10 (U = 1.7 eV on Mn and 2.5 eV on Fe), with Löwdin's projections of the states", "program": "our DFT code", "known_error": "In our tests on eleven compounds of Cr to Ni, VASP's U, which acts on other orbitals than our DFT code's, gave the d states 1 to 9 points more of the valence edge, in one made the lowest empty state another band's, and moved the d states' centre up by up to 0.4 eV and the anion's p down by up to 0.6 in the five where those were compared, while another choice of orbitals often changes a share by 10 to 60% of itself."}, "notes": ["Our DFT code projects the states on free atoms' orbitals, made orthogonal by Löwdin's method, and our own script averages over energy, so counts and shares are approximate.", "A shell's centre is the mean energy of the middle 80% of its filled states, over all its element's atoms, and its marks are the means around their 10% and 90% points. Its count includes its share of the bonds, so a formally empty shell has one too.", "Energies are from the valence-band top, and states are counted down to −12 eV, or −17 for I 5p. A shell may have gaps between its marks, so its centre is a mean and needn't be a level. Weight in a distant band can pull a mark far out, and the centre too.", "The U lowers the filled states of the shell that it acts on and raises the empty ones, so these figures depend on its size.", "The shares of the highest filled and the lowest empty state are means over any states that are degenerate with them. Those within 0.3 eV can differ, since a flatter band nearby can outweigh that state.", "The rest of the states lies in shells that aren't named, such as most elements' outer s, or in no orbital, as between the atoms. Most metals' empty p shells aren't projected on, so their neighbours' counts and shares take in part of that weight.", "These states are calculated without spin–orbit coupling, which would split I 5p.", "The remaining notes are on the crystal's structure and ground state.", "In our tests on five chlorides and bromides, the gap in r²SCAN with a U was up to 1.5 eV too narrow.", "With spin–orbit coupling a gap in r²SCAN+U+rVV10 is usually too narrow, so it needn't be nearer the real one than the gap without.", "r²SCAN+U+rVV10 can choose the wrong magnetic order, or give one to a crystal that really has none."], "caution": "The crystal's structure or ground state is in some doubt; see the notes after the results.", "values": {"filled_shells": {"Mn 3d": {"electrons_per_atom": 5.3, "centre_eV": -3.86, "lower_mark_eV": -4.3, "upper_mark_eV": -1.8}, "Fe 3d": {"electrons_per_atom": 6.1, "centre_eV": -5.49, "lower_mark_eV": -6.3, "upper_mark_eV": -1.4}, "I 5p": {"electrons_per_atom": 5.4, "centre_eV": -1.63, "lower_mark_eV": -3.5, "upper_mark_eV": -0.3}}, "shares_within_0.3_eV_of_the_valence_band_top_percent": {"I 5p": 92, "Fe 3d": 4, "Mn 3d": 3, "the rest": 1}, "shares_within_0.3_eV_of_the_conduction_band_bottom_percent": {"Fe 3d": 66, "I 5p": 30, "the rest": 4}, "shares_of_the_highest_filled_state_percent": {"I 5p": 93, "Mn 3d": 5, "Fe 3d": 1}, "shares_of_the_lowest_empty_state_percent": {"Fe 3d": 68, "I 5p": 28, "the rest": 4}}, "structure": {"cell": {"a": 14.426, "b": 8.526, "c": 6.811, "beta": 92.02}, "sites": [["Mn", "2a", 0, 0, 0], ["Fe", "4i", 0.1722, 0, 0.6245], ["I", "4i", 0.1711, 0, 0.2471], ["I", "4i", 0.339, 0, 0.7395], ["I", "8j", 0.0832, 0.2384, 0.7593]], "relaxed_in": "r²SCAN+U+rVV10 (U = 1.7 eV on Mn and 2.5 eV on Fe)", "starting_structure": "a calculated one from the Alexandria database"}, "ground_state": {"method": "r²SCAN+U+rVV10", "program": "our DFT code", "energy_above_hull_meV_per_atom": 77, "magnetic_order": "antiferromagnetic"}, "notes_on_the_results": {"notes": ["The remaining notes are on the crystal's structure and ground state.", "The crystal's relaxation moved far from the starting structure.", "The ground state's band edges weren't searched for again with spin–orbit coupling, so its gap with that may be too wide."]}, "run_times": {"this_property": ["Our DFT code, r²SCAN+U+rVV10 single point with density of states (22 atoms, 36 k-points, 224-point k-mesh for the density of states, spin-polarised): 9.1 min on 16 vCPUs (Intel Xeon)."]}}